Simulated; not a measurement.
{"formula": "Y2Rh2Ga", "space_group": "Immm", "property": "Bader charges", "method": {"name": "r²SCAN, with Bader's analysis of the density", "program": "our DFT code", "known_error": "In our tests on over 100 crystals, our DFT code's and VASP's mean charges of an element differed by 0.01 e in the median, and by about 0.3 e at most, in perchlorates, where our DFT code's match a calculation with all the electrons."}, "notes": ["A Bader charge is not an oxidation state: in a salt it's usually smaller, and in an alloy it also counts how the atoms share the space.", "Our own script averages the atoms' charges, and gives any maximum of the density on a bond between two like atoms of a non-metal or metalloid to those atoms.", "Electrons between the atoms, as in an electride, count as an atom's unless the density has a maximum there."], "structure": {"cell": {"a": 4.128, "b": 5.803, "c": 8.324}, "sites": [["Y", "4i", 0, 0, 0.2992], ["Rh", "4g", 0, 0.2577, 0], ["Ga", "2b", 0, 0.5, 0.5]], "relaxed_in": "r²SCAN", "starting_structure": "a calculated one, made by putting other elements into a structure from the Materials Project or the Crystallography Open Database and relaxing it with the learned potential PET-OMat"}, "values": {"mean_charges_e": {"Y": 1.64, "Rh": -1.55, "Ga": -0.17}, "mean_basin_volumes_Å3": {"Y": 15.7, "Rh": 24.9, "Ga": 18.6}}, "ground_state": {"method": "r²SCAN", "program": "our DFT code", "energy_above_hull_meV_per_atom": 0, "magnetic_order": "none"}, "run_times": {"this_property": ["Our DFT code, r²SCAN single point with Bader charges (5 atoms, 864 k-points): 16 s on 4 vCPUs (AMD EPYC)."]}}